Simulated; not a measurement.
{"formula": "Sr2VO(AsO4)2", "space_group": "Cc", "property": "band gap", "method": {"name": "HSE06, without phonons or spin–orbit coupling", "program": "dft", "known_error": "In our tests on seven magnetic oxides of Ti or V, HSE06's gap was 0.9 to 2.2 eV wider than the measured one."}, "notes": ["Excitations within a partly filled d shell can absorb light far below this gap.", "Coordinates of k are in the reciprocal axes of the conventional cell.", "The remaining notes are on the crystal's structure and ground state.", "r²SCAN+U can choose the wrong magnetic order, or give one to a crystal that really has none.", "A U can give moments to a compound with one d electron that really has none, as it does the metal SrVO₃, and VO₂, whose ions really pair."], "caution": "The crystal's structure or ground state is in some doubt; see the notes after the results.", "structure": {"cell": {"a": 7.52, "b": 16.302, "c": 6.883, "beta": 120.27}, "sites": [["Sr", "4a", 0, 0.0447, 0], ["Sr", "4a", 0.0018, 0.3756, 0.4964], ["V", "4a", 0.2239, 0.2447, 0.2221], ["As", "4a", 0.0022, 0.4224, 0], ["As", "4a", 0.002, 0.1623, 0.5014], ["O", "4a", 0.1134, 0.1023, 0.7305], ["O", "4a", 0.1415, 0.3606, 0.2302], ["O", "4a", 0.172, 0.2258, 0.48], ["O", "4a", 0.1715, 0.4812, 0.9773], ["O", "4a", 0.3292, 0.0219, 0.5242], ["O", "4a", 0.3383, 0.2702, 0.0203], ["O", "4a", 0.37, 0.1386, 0.2675], ["O", "4a", 0.3865, 0.3983, 0.774], ["O", "4a", 0.5036, 0.2871, 0.5095]], "relaxed_in": "r²SCAN+U (U = 1 eV on V)", "starting_structure": "a calculated one from the Materials Project"}, "values": {"band_gap_eV": 3.24, "gap_type": "direct", "valence_top_at": "Γ", "conduction_bottom_at": "Γ", "least_direct_gap_eV": 3.24, "sizes_of_the_largest_moments_within_atomic_spheres_μB": {"V": 0.73}}, "ground_state": {"method": "r²SCAN+U", "program": "dft", "energy_above_hull_meV_per_atom": 0, "band_gap_eV": 1.63, "magnetic_order": "ferromagnetic", "kind_of_order_is_decided_in_this_method": false}, "notes_on_the_results": {"notes": ["Both edges belong to the majority spin.", "The valence bands are as high at the zone-boundary point k = (0, 1, 0), to within 0.01 eV.", "The remaining notes are on the crystal's structure and ground state.", "The magnetic order is undecided, since the lowest states are too close to rank with confidence.", "The gap depends on the order: in r²SCAN+U and on the same k-points, another state, with opposed spins and no net moment, has a gap that is 0.09 eV wider."]}, "run_times": {"this_property": ["HSE06 single point with band energies (28 atoms, 3×3×3 k-mesh, bands at 6 k-points, spin-polarised): 97 s on 16 vCPUs (AMD EPYC)."]}}